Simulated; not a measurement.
{"formula": "Co21Sn2B6", "space_group": "Fm-3m", "property": "a calculation that gave no result", "of": {"calculation": "harmonic phonons", "settings": {"functional": "r2SCAN", "listed": true, "wide": true}}, "method": {"name": "harmonic phonons, for the crystal as relaxed in r²SCAN", "program": "dft"}, "notes": ["Those differ slightly, which adds to the error of any difference between the runs, and can by itself fail a check.", "The remaining notes are on the crystal's structure and ground state.", "r²SCAN puts the magnetic metals Cr, Fe and Co too low in energy beside many of their compounds, so one that has been made can seem unstable, most of all where that element is among its competing phases. r²SCAN puts grey tin, the reference for Sn, about 0.1 eV per atom too far below white tin, the metal (against the real difference in Mehl et al., arXiv:2010.07168). So a metal's formation energy can be about 0.1 eV too high for each Sn atom, as our fit to measured intermetallics also finds, with a wide scatter. That changes its energy above the hull only where elemental Sn is a competing phase.", "r²SCAN can give a metal moments that are too large, or that the real one lacks, and can choose the wrong order."], "structure": {"cell": {"a": 10.514}, "sites": [["Co", "4a", 0, 0, 0], ["Co", "32f", 0.3856, 0.3856, 0.3856], ["Co", "48h", 0, 0.1704, 0.1704], ["Sn", "8c", 0.25, 0.25, 0.25], ["B", "24e", 0.2737, 0, 0]], "relaxed_in": "r²SCAN", "starting_structure": "a calculated one from the Materials Project"}, "ground_state": {"method": "r²SCAN", "program": "dft", "energy_above_hull_meV_per_atom": 39, "magnetic_order": "ferromagnetic"}, "notes_on_the_results": {"notes": ["No spectrum is given, since one of its calculations didn't finish."]}, "run_times": {"this_calculation": ["r²SCAN single point (29 atoms, 8×8×8 k-mesh, spin-polarised): 42 s on 16 vCPUs (AMD EPYC).", "r²SCAN single point, 9 runs (58 atoms, 256 k-points, spin-polarised): 22 to 23 min each on 32 vCPUs (AMD EPYC), summing to 3.4 h.", "r²SCAN single point, 6 runs (29 atoms, 8×8×8 k-mesh, spin-polarised): 2.4 to 2.6 h each on 16 vCPUs (AMD EPYC), summing to 15 h.", "r²SCAN single point, 4 runs (58 atoms, 256 k-points, spin-polarised): 4.0 to 4.6 h each on 32 vCPUs (AMD EPYC), summing to 17 h.", "r²SCAN single point, unfinished (58 atoms, 256 k-points, spin-polarised): 5.0 h on 32 vCPUs (AMD EPYC).", "Together these used 1064 vCPU-hours."]}}